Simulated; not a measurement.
{"formula": "La4ScZn", "space_group": "P4/mmm", "property": "orbital make-up of the electronic states", "method": {"name": "r²SCAN, with Löwdin's projections of the states", "program": "our DFT code", "known_error": "In our tests on 61 crystals, our DFT code and VASP agreed within 0.05 eV on a centre and 1 point on a share nine times in ten, but another choice of orbitals often changes a share by 10 to 60% of itself, and typically moves a centre by 0.1 eV, or by 0.3 for an early metal's d and 0.7 for a metal's p."}, "notes": ["Our DFT code projects the states on free atoms' orbitals, made orthogonal by Löwdin's method, and our own script averages over energy, so counts and shares are approximate.", "A shell's centre is the mean energy of the middle 80% of its filled states, over all its element's atoms, and its marks are the means around their 10% and 90% points. Its count includes its share of the bonds, so a formally empty shell has one too.", "In our tests against measurement (in arXiv:1505.05245 and arXiv:2007.11150), r²SCAN put the d states of Zn and Cd 1.6 to 3.2 eV too high.", "Energies are from the Fermi level, and states are counted down to −12 eV, or −17 for La 5d, Sc 3d and Zn 3d. A shell may have gaps between its marks, so its centre is a mean and needn't be a level. Weight in a distant band can pull a mark far out, and the centre too.", "Densities of states are of both spins, and are converged to about 5%, except beside narrow peaks and in dips. Those at the Fermi level are averaged over about 0.1 eV, so beside a steep edge they take in its tail.", "The rest of the states lies in shells that aren't named, such as most elements' outer s, or in no orbital, as between the atoms. Most metals' empty p shells aren't projected on, so their neighbours' counts and shares take in part of that weight.", "The d shells of La and Sc are wide enough to take in part of the neighbours' states, so their weight in the filled states and at the Fermi level can be too high.", "The f shell of La is empty in the free atom, so its count is mixed in from other states, and its weight in the filled states and at the Fermi level depends much on the projection.", "The remaining notes are on the crystal's structure and ground state.", "r²SCAN can give a metal moments that are too large, or that the real one lacks, and can choose the wrong order."], "values": {"filled_shells": {"La 5d": {"electrons_per_atom": 2.5, "centre_eV": -1.01, "lower_mark_eV": -2.7, "upper_mark_eV": -0.2}, "La 4f": {"electrons_per_atom": 0.1, "centre_eV": -0.66, "lower_mark_eV": -2.0, "upper_mark_eV": -0.1}, "Sc 3d": {"electrons_per_atom": 1.6, "centre_eV": -0.7, "lower_mark_eV": -1.5, "upper_mark_eV": -0.2}, "Zn 3d": {"electrons_per_atom": 9.9, "centre_eV": -7.18, "lower_mark_eV": -7.2, "upper_mark_eV": -7.1}}, "states_at_the_fermi_level_per_eV_per_atom": 1.03, "mean_states_per_eV_per_atom_in_ranges_from_the_fermi_level": {"−1.5 to 0 eV": 1.25, "−0.3 to 0 eV": 1.07, "0 to 0.3 eV": 1.09, "0 to 1.5 eV": 1.47}, "shares_at_the_fermi_level_percent": {"La 5d": 64, "Sc 3d": 15, "La 4f": 7, "the rest": 13}, "states_at_the_fermi_level_per_eV_per_atom_of_its_element": {"La 5d": 0.99, "La 4f": 0.11, "Sc 3d": 0.95, "Zn 3d": 0.014}}, "structure": {"cell": {"a": 3.742, "c": 13.735}, "sites": [["La", "2g", 0, 0, 0.3658], ["La", "2h", 0.5, 0.5, 0.172], ["Sc", "1a", 0, 0, 0], ["Zn", "1d", 0.5, 0.5, 0.5]], "relaxed_in": "r²SCAN", "starting_structure": "a calculated one from the Alexandria database"}, "ground_state": {"method": "r²SCAN", "program": "our DFT code", "energy_above_hull_meV_per_atom": 55, "magnetic_order": "ferrimagnetic"}, "notes_on_the_results": {"notes": ["Within 1.5 eV of the Fermi level the density of states, per eV and atom and averaged over about 0.1 eV, is highest (2.08) at the upper end of that range. Within 1.5 eV of the Fermi level it is lowest (0.95) at +0.40 eV."]}, "run_times": {"this_property": ["Our DFT code, r²SCAN single point with density of states (6 atoms, 300 k-points, 1,620-point k-mesh for the density of states, spin-polarised): 39 s on 16 vCPUs (AMD EPYC)."]}}